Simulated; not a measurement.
{"formula": "Mg3ZrTi2N6", "space_group": "C2/m", "property": "refractive index and optical absorption", "method": {"name": "r²SCAN by independent particles, moved to HSE06's gap, without excitons, local fields, phonons or spin–orbit coupling", "program": "dft", "known_error": "In our tests on 54 crystals with direct gaps over 1.2 eV, it missed the refractive index measured below the gap by 3% on average, while Abbe numbers were about a quarter too high, and absorption near the edge was often only half the measured."}, "notes": ["The onsets share the error of HSE06's gap. In our tests on 150 semiconductors to which it gave 1 to 4 eV, HSE06 missed the measured gap by 0.3 eV on average, and was up to about 1 eV too narrow in ionic ones.", "Coordinates of k are in the reciprocal axes of the conventional cell."], "caution": "Some of these results are doubtful; see the notes after them.", "values": {"refractive_index_at_long_wavelengths": 2.89, "electronic_permittivity": 8.32, "refractive_index_at_589_nm": 3.22, "refractive_index_at_589_nm_by_polarisation": {"perpendicular to the ab plane": 2.91, "along b": 3.37, "along a": 3.37}, "birefringence_at_long_wavelengths": 0.333, "birefringence_at_589_nm": 0.466, "abbe_number": null, "onset_of_direct_absorption_at_1_per_μm_eV": 2.74, "onset_above_band_gap_eV": 1.23, "onset_of_direct_absorption_at_10_per_μm_eV": 2.92, "direct_absorption_at_589_nm_per_μm": 0, "efficiency_of_an_ideal_solar_cell_0.5_μm_thick_by_direct_absorption_percent": 4.9}, "structure": {"cell": {"a": 5.337, "b": 9.25, "c": 5.338, "beta": 109.42}, "sites": [["Mg", "2a", 0, 0, 0], ["Mg", "4g", 0, 0.3308, 0], ["Zr", "2d", 0, 0.5, 0.5], ["Ti", "4h", 0, 0.1667, 0.5], ["N", "4i", 0.2332, 0, 0.7341], ["N", "8j", 0.2505, 0.1723, 0.2684]], "relaxed_in": "r²SCAN", "starting_structure": "a calculated one from the Alexandria database"}, "ground_state": {"method": "r²SCAN", "program": "dft", "energy_above_hull_meV_per_atom": 27, "magnetic_order": "none"}, "notes_on_the_results": {"notes": ["Every transition is moved up by 0.74 eV, which makes the least direct gap 2.35 eV, as in HSE06. The band gap in HSE06 is 1.51 eV, and without phonons nothing is absorbed between the two.", "The transition across r²SCAN's least direct gap, at the zone-boundary point k = (0.5, 0.5, −0.5), is weak: its Kane energy 2|p|²/m is 0.06 eV, as a mean over polarisations. The first transition at that point whose mean Kane energy is 1 eV or more lies 0.57 eV higher.", "Direct absorption that is under 1 per μm, but can still matter in a thick piece, begins at the least direct gap of 2.35 eV.", "The polarisations' onsets lie close together: their spread, from where one reaches 1 per μm to where all do, is 0.07 eV.", "Up to 9 eV, the mean ε₂, smoothed, has peaks of 16 at 3.5 eV and 10 at 7.0 eV.", "The mean index rises by 0.4094 from 656 to 486 nm, for an Abbe number of 5.4, which doesn't count, since the crystal absorbs at or near those wavelengths.", "Sunlight (AM1.5G) offers 28.6 mA/cm² above the band gap of 1.51 eV, of which a film 500 nm thick on a mirror, with no reflection at its front, absorbs 4.6. With only the radiative loss of a perfect absorber with that gap, a film's efficiency would be 4.9%. That counts only direct absorption. With so indirect a gap a real film also absorbs with a phonon's help, as silicon does, and could be far more efficient.", "The remaining notes are on the crystal's structure and ground state.", "At its size, the gap in r²SCAN is typically 20 to 40% too narrow, by our tests, and can be under half the real one."]}, "run_times": {"this_property": ["HSE06 single point with band energies (12 atoms, 5×5×5 k-mesh, bands at 2 k-points): 3.8 min on 16 vCPUs (Intel Xeon).", "r²SCAN single point with independent-particle optics, 2 runs (12 atoms, 294 k-points): 27 s (1 k-point for the optics, 32 empty bands) and 9.6 min (46 empty bands) on 4 vCPUs (AMD EPYC).", "Together these used 1.7 vCPU-hours."]}}